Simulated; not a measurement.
{"formula": "CaCuO2", "space_group": "P4/mmm", "property": "core-level binding energy in X-ray photoemission", "of": {"line": "Ca 2p3/2"}, "method": {"name": "HSE06 without the valence electrons' spin–orbit coupling, with a core electron taken out of one atom in a supercell of 64 atoms, and the valence electrons relaxed (ΔSCF)", "program": "dft", "known_error": "In our tests without moments, this calculation in HSE06 missed 25 measured lines of B to Ti by 0.45 eV on average, mostly on the low side."}, "notes": ["The spins were started in the crystal's antiferromagnetic order.", "Counted from the valence band's top, an energy tells as much of that top as of the atom's charge, and a spectrum that is counted from the Fermi level would lie higher.", "The energies are the calculation's own, with no measured line to set their scale. In the supercell, the DFT code's search for a lower state of the electrons was off. Satellites, vibrations and surfaces are left out.", "The remaining notes are on the crystal's structure and ground state.", "A non-collinear magnetic order, of which none was calculated, may be lower.", "r²SCAN can choose the wrong magnetic order, or give one to a crystal that really has none."], "caution": "The crystal's structure or ground state is in some doubt; see the notes after the results.", "structure": {"cell": {"a": 3.837, "c": 3.162}, "sites": [["Ca", "1a", 0, 0, 0], ["Cu", "1d", 0.5, 0.5, 0.5], ["O", "2e", 0, 0.5, 0.5]], "relaxed_in": "r²SCAN", "starting_structure": "a calculated one from the Materials Project"}, "values": {"binding_energy_from_the_valence_band_top_eV": 343.37, "counted_from": "the valence band's top"}, "ground_state": {"method": "r²SCAN", "program": "dft", "energy_above_hull_meV_per_atom": 8, "magnetic_order": "antiferromagnetic"}, "notes_on_the_results": {"notes": ["The same calculation in plain r²SCAN gives 346.84 eV. Part of that difference is the core's own, and alike in all of the element's crystals.", "The hole leaves the supercell charged. The DFT code adds 0.29 eV for its periodic images, with the electrons' permittivity of 4.2 to 10.7 that it gives in PBEsol+U.", "The remaining notes are on the crystal's structure and ground state.", "Learned potentials relaxed some other structures of this formula and put them higher, and DFT didn't calculate them, so one may still be lower.", "Without a U, the gap in r²SCAN of a compound with moments on an open d shell can be several times too narrow."]}, "run_times": {"this_property": ["HSE06 single point (8 atoms, 128 k-points, spin-polarised): 2.5 min on 16 vCPUs (Intel Xeon).", "PBEsol+U DFPT permittivity and Born charges with their ground state (8 atoms, 7×7×7 k-mesh, 10×10×10 k-mesh for the field's response in a reduced basis, spin-polarised): 1.8 min on 16 vCPUs (AMD EPYC).", "pydefect, image-charge correction: 2 s on 4 vCPUs (Intel Xeon).", "HSE06 ΔSCF core-level binding energy from a ground state and a core-hole run (64 atoms, 16 k-points, spin-polarised): 33 min on 32 vCPUs (AMD EPYC).", "r²SCAN single point (8 atoms, 128 k-points, spin-polarised): 5 s on 4 vCPUs (AMD EPYC).", "r²SCAN ΔSCF core-level binding energy from a ground state and a core-hole run (64 atoms, 16 k-points, spin-polarised): 69 s on 16 vCPUs (AMD EPYC).", "Together these used 19 vCPU-hours."]}}